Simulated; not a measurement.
{"formula": "La5Sc4In4", "space_group": "I4/m", "property": "a calculation that gave no result", "of": {"calculation": "the spins' linear response", "settings": {"transition": "Curie", "functional": "r2SCAN"}}, "method": {"name": "the spins' linear response, for the crystal as relaxed in r²SCAN", "program": "dft"}, "notes": ["The remaining notes are on the crystal's structure and ground state.", "r²SCAN can give a metal moments that are too large, or that the real one lacks, and can choose the wrong order."], "structure": {"cell": {"a": 13.035, "c": 4.739}, "sites": [["La", "2a", 0, 0, 0], ["La", "8h", 0.2948, 0.3664, 0], ["Sc", "8h", 0.1019, 0.5751, 0], ["In", "8h", 0.0568, 0.2555, 0]], "relaxed_in": "r²SCAN", "starting_structure": "a calculated one from the Alexandria database"}, "ground_state": {"method": "r²SCAN", "program": "dft", "energy_above_hull_meV_per_atom": 40, "magnetic_order": "ferromagnetic"}, "notes_on_the_results": {"notes": ["The calculation in r²SCAN gave no ordering temperature. The response couldn't be completed, as happens where a moment dies on the finer mesh or the state is unstable, so there are no values."]}, "run_times": {"this_calculation": ["r²SCAN single point (13 atoms, 48 k-points, spin-polarised, light settings): 15 s on 4 vCPUs (AMD EPYC).", "r²SCAN single point with exchange couplings, stopped by an error (13 atoms, 375 k-points, spin-polarised): 53 min on 16 vCPUs (AMD EPYC).", "Together these used 14 vCPU-hours."]}}